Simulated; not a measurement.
{"formula": "SrTiN2", "space_group": "P4/nmm", "property": "point defect", "of": {"defect": "N vacancy", "site": ["N", "2a", 0.75, 0.25, 0]}, "method": {"name": "DD-RSH-CAM supercell at one k-point, with the atoms held where r²SCAN left them after a search in PBEsol, and corrected for its size", "program": "Our DFT code for the hybrid's energies, with VASP 6.6.1 for the search and the defect's orbitals, our DFT code for the band gap and the permittivities, and pydefect 0.10.1 for the correction", "known_error": "Seven anion vacancies' levels were 0.2 eV from measured ones on average. Those checks against measurement, and any on this hybrid's levels in the notes, took its energies from VASP, and weren't repeated with our DFT code's, which are used here."}, "notes": ["The remaining notes are on the crystal's structure and ground state.", "The gap in r²SCAN is typically 20 to 30% too narrow, by our tests."], "caution": "Some of these results are doubtful; see the notes after them.", "values": {"host_band_gap_eV": 2.34, "stable_charges": [3, 2, 1, 0], "transition_levels": [{"charges": "+3/+2", "above_valence_band_eV": 0.69, "below_conduction_band_eV": 1.65}, {"charges": "+2/+1", "above_valence_band_eV": 1.14, "below_conduction_band_eV": 1.2}, {"charges": "+1/0", "above_valence_band_eV": null, "below_conduction_band_eV": null}]}, "structure": {"origin_choice": 2, "cell": {"a": 3.879, "c": 7.706}, "sites": [["Sr", "2c", 0.25, 0.25, 0.3382], ["Ti", "2c", 0.25, 0.25, 0.9133], ["N", "2a", 0.75, 0.25, 0], ["N", "2c", 0.25, 0.25, 0.6765]], "relaxed_in": "r²SCAN", "starting_structure": "a calculated one from the Materials Project"}, "ground_state": {"method": "r²SCAN", "program": "our DFT code", "energy_above_hull_meV_per_atom": 0, "magnetic_order": "none"}, "notes_on_the_results": {"notes": ["Charges from +3 to −1 were calculated, in a supercell of 64 atoms whose images lie 10.9 Å apart. There, at one mean-value k-point, away from Γ, VASP relaxed ten defect structures with PBEsol, and then, with r²SCAN, the best at each charge that the defect held. A relaxation stops, often at its first step in the second functional, once it is predicted to gain under 4 meV more in the first or 8 meV in the second, and that gain is counted. One that runs out of steps may have up to 50 meV left. The size correction (after Kumagai and Oba) uses a static permittivity of 19 to 28 by axis. Of two sites it is on the one that is lowest at a charge of +3, by 0.68 eV in PBEsol. Its other charges were started only there, and on another site its levels may differ.", "VASP then ran DD-RSH-CAM on five of the defect's structures and on the perfect cell, with the atoms held. Those are the states that were stable in r²SCAN or might become so, and the hybrid hasn't tested any other charge. The valence-band top is the perfect cell's highest level, moved by r²SCAN's step from its k-point to the true top, and the gap of 2.3 eV is DD-RSH-CAM's by our DFT code. DD-RSH-CAM's share of exact exchange falls from 100% at short range to 14% at long range, which is the inverse of the crystal's electronic permittivity, and is half way between at 0.3 Å. Where a band edge is made of d levels whose shell isn't full, DD-RSH-CAM's gap can be far too wide: by 1 to 3 eV in the monoxides from MnO to NiO (Liu et al., 2020, J. Phys.: Condens. Matter 32, 015502). In our tests it is 0.7 eV too wide in TiO₂, whose shell is empty, and in LiCoO₂, whose cobalt has no moment, it is 6.5 eV where HSE06 gives 4.2. Our DFT code then ran each of VASP's DD-RSH-CAM supercells again, with its own PAW files, starting from VASP's spins, and sought no other spin. The hybrid's energies and forces, the potentials for its size corrections and the perfect cell's levels are all our DFT code's. VASP's runs give only the shapes and heights of the defect's orbitals, which decide whether a state counts, and the atoms' shares of the spin.", "A carrier that is widely spread in r²SCAN isn't shown to be localised in the hybrid. In so small a cell its exchange with itself and the size correction then make its level too deep, so that isn't settled.", "As the Fermi level rises through the gap, the defect's charge goes from +3 to +2, then +1, then 0. (+3/+2) lies 0.69 eV above the valence-band top and 1.65 eV below the conduction-band bottom. (+2/+1) lies 1.14 eV above the valence-band top and 1.20 eV below the conduction-band bottom. (+1/0) isn't settled, and came out 2.28 eV above the valence-band top and 0.06 eV below the conduction-band bottom. No negative state was found to be stable in the gap (though the crossing (0/−1) lies only 0.18 eV inside the conduction band).", "Counting from the valence-band top, the study from r²SCAN's energies, in HSE06's gap of 2.0 eV, has (+3/+2) at 0.55 eV; (+2/+1) at 1.00 eV; (+1/0) shallow, under 0.01 eV from the conduction-band bottom by a hydrogen-like model. That puts (+3/+2) 1.41 eV and (+2/+1) 0.96 eV below HSE06's conduction-band bottom.", "At a charge of +3, its 4 nearest Ti (at first 2.05 Å away) move about 0.2 Å outwards. At a charge of +2, with one unpaired electron and 68% of the atoms' spin on four Ti, its 4 nearest Ti (at first 2.05 Å away) move about 0.15 Å outwards. At a charge of +1, its 4 nearest Ti (at first 2.05 Å away) move about 0.1 Å outwards. At a charge of 0, with one unpaired electron and 64% of the atoms' spin on eight Ti, its 4 nearest Ti (at first 2.05 Å away) move about 0.1 Å outwards."]}, "run_times": {"this_property": ["Our DFT code, r²SCAN DFPT permittivity and Born charges with their ground state (8 atoms, 192 k-points, further k-points of its own for the field's response): 19 s on 16 vCPUs (AMD EPYC).", "Our DFT code, RPA@r²SCAN dielectric matrix at one q-point with its ground state (8 atoms, 4 k-points, 1,041 empty bands, 150 eV screening cutoff): 9 s on 16 vCPUs (AMD EPYC).", "Our DFT code, DD-RSH-CAM single point (8 atoms, 128 k-points): 23 s on 16 vCPUs (AMD EPYC).", "Our DFT code, DD-RSH-CAM's screened stand-in single point with band energies (8 atoms, 128 k-points, bands at 4 k-points): 55 s on 16 vCPUs (AMD EPYC).", "Our DFT code, r²SCAN single point (8 atoms, 72 k-points): 4 s on 4 vCPUs (AMD EPYC).", "Our DFT code, HSE06 single point with band energies (8 atoms, 128 k-points, bands at 4 k-points): 36 s on 16 vCPUs (Intel Xeon).", "Our DFT code, r²SCAN single point with band energies (8 atoms, 216 k-points, bands at 4 k-points): 6 s on 4 vCPUs (Intel Xeon 6975P-C).", "Our DFT code, r²SCAN DFPT Γ-point phonons, permittivity and Born charges with their ground state (8 atoms, 192 k-points, further k-points of its own for the field's response): 53 s on 4 vCPUs (Intel Xeon 6975P-C).", "pydefect, finite-size charge corrections, 20 runs: 2 to 3 s each on 4 vCPUs, summing to 50 s.", "Our DFT code, DD-RSH-CAM single point of a supercell, 6 runs (1 k-point): from 2.1 min (63 atoms) to 15 min (63 atoms, spin-polarised) on 4 vCPUs (Intel Xeon), summing to 47 min.", "Its runs, timed or not, include those on the perfect crystal, and the semilocal search for the defect's structures."]}}